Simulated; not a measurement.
{"formula": "V2OF5", "space_group": "P1", "property": "refractive index and optical absorption", "method": {"name": "r²SCAN+U by independent particles, moved to HSE06's gap, without excitons, local fields, phonons or spin–orbit coupling", "program": "dft", "known_error": "We have no test on magnets, and in our tests on 54 other crystals with direct gaps over 1.2 eV, it missed the refractive index measured below the gap by 3% on average."}, "notes": ["The onsets share the error of HSE06's gap. In our tests on seven magnetic oxides of Ti or V, HSE06's gap was 0.9 to 2.2 eV wider than the measured one.", "Coordinates of k are in the reciprocal axes of the conventional cell.", "The remaining notes are on the crystal's structure and ground state.", "In our tests on five chlorides and bromides, the gap in r²SCAN with a U was up to 1.5 eV too narrow. We have tested no fluoride, whose gap may be several eV too narrow.", "r²SCAN+U can choose the wrong magnetic order, or give one to a crystal that really has none."], "caution": "Some of these results are doubtful; see the notes after them.", "values": {"refractive_index_at_long_wavelengths": 1.81, "electronic_permittivity": 3.27, "refractive_index_at_589_nm": 1.9, "refractive_index_at_589_nm_by_polarisation": {"at 46° from b": 1.86, "at 25° from a": 1.91, "at 27° from c": 1.94}, "birefringence_at_long_wavelengths": 0.07, "birefringence_at_589_nm": 0.08, "abbe_number": 8.9, "onset_of_direct_absorption_at_1_per_μm_eV": 2.96, "onset_above_band_gap_eV": 0.06, "onset_of_direct_absorption_at_10_per_μm_eV": 3.39, "direct_absorption_at_589_nm_per_μm": 0, "efficiency_of_an_ideal_solar_cell_0.5_μm_thick_by_direct_absorption_percent": 4.4}, "structure": {"cell": {"a": 5.117, "b": 5.135, "c": 13.264, "alpha": 89.82, "beta": 89.9, "gamma": 60.2}, "sites": [["V", "1a", 0, 0, 0], ["V", "1a", 0.0131, 0.9684, 0.4954], ["V", "1a", 0.3386, 0.2914, 0.67], ["V", "1a", 0.3758, 0.3226, 0.1588], ["V", "1a", 0.6631, 0.6644, 0.8282], ["V", "1a", 0.7138, 0.6459, 0.3363], ["O", "1a", 0.4115, 0.0086, 0.745], ["O", "1a", 0.657, 0.253, 0.083], ["O", "1a", 0.9263, 0.7137, 0.4115], ["F", "1a", 0.0006, 0.5992, 0.7454], ["F", "1a", 0.0149, 0.3881, 0.2422], ["F", "1a", 0.0684, 0.6659, 0.084], ["F", "1a", 0.0655, 0.2629, 0.5795], ["F", "1a", 0.2688, 0.0606, 0.0817], ["F", "1a", 0.2685, 0.6507, 0.5839], ["F", "1a", 0.351, 0.7112, 0.9157], ["F", "1a", 0.3465, 0.9031, 0.4143], ["F", "1a", 0.4169, 0.5836, 0.2513], ["F", "1a", 0.6033, 0.9862, 0.2479], ["F", "1a", 0.606, 0.3974, 0.7437], ["F", "1a", 0.6642, 0.0592, 0.576], ["F", "1a", 0.7445, 0.9173, 0.9143], ["F", "1a", 0.7544, 0.2984, 0.4084], ["F", "1a", 0.9507, 0.3108, 0.9108]], "relaxed_in": "r²SCAN+U (U = 1 eV on V)", "starting_structure": "a calculated one from the Materials Project"}, "ground_state": {"method": "r²SCAN+U", "program": "dft", "energy_above_hull_meV_per_atom": 0, "magnetic_order": "ferrimagnetic"}, "notes_on_the_results": {"notes": ["Every transition is moved up by 1.53 eV, which makes the least direct gap 2.95 eV, as in HSE06. The band gap in HSE06 is 2.90 eV, and without phonons nothing is absorbed between the two.", "The transition across r²SCAN+U's least direct gap, at the zone-boundary point k = (0.5, 0.5, 0.5), is weak: its Kane energy 2|p|²/m is 0.01 eV, as a mean over polarisations. No transition at that point up to 3.0 eV higher has a mean Kane energy of 1 eV.", "Some polarisation reaches 1 per μm at 2.95 eV, and at 3.13 eV all of them do, a spread of 0.17 eV. The first polarisation lies nearly perpendicular to the bc plane and the last at 45° from b, 89° apart. In between, the strongest absorption falls back to 1.6 per μm, at 3.04 eV.", "Up to 10 eV, the mean ε₂, smoothed by 0.1 eV, has peaks of 5.4 at 3.7 eV, 0.48 at 5.1 eV, 1.8 at 6.4 eV and 2.9 at 7.5 eV.", "Sunlight (AM1.5G) offers 2.5 mA/cm² above the band gap of 2.90 eV, of which a film 500 nm thick on a mirror, with no reflection at its front, absorbs 1.8 by direct transitions. With only the radiative loss of a perfect absorber with that gap, a film's efficiency would be 4.4%. That is as uncertain as the absorption near the edge.", "The shift exceeds the gap that it corrects, so the strength of the absorption near the edge is uncertain. Where that absorption is strong, the index is uncertain too, even at long wavelengths. In a magnet one shift for all transitions is crude, and those within an ion's own shell, which colour many such crystals, are missing."]}, "run_times": {"this_property": ["HSE06 single point with band energies (24 atoms, 24 k-points, bands at 5 k-points, spin-polarised): 99 s on 16 vCPUs (AMD EPYC).", "r²SCAN+U single point with independent-particle optics (24 atoms, 160 k-points, 200 bands, k·p interpolation between the k-points, spin-polarised): 3.6 min on 16 vCPUs (AMD EPYC).", "r²SCAN+U single point with independent-particle optics (24 atoms, 160 k-points, 1 k-point for the optics, 61 empty bands, spin-polarised): 5.4 min on 16 vCPUs (AMD EPYC).", "Together these used 2.9 vCPU-hours."]}}